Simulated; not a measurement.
{"title": "GeH₂(g) → GeH₂*, at two neighbouring rebonded atoms at a step's foot (bare Si and bare Si) on otherwise H-covered Si(001)-2×1 with rebonded SB steps", "sort": "addition to dangling bonds", "process": "epitaxy on Si from the vapour, or its doping, pretreatment or contamination", "equation": "GeH₂(g) → GeH₂*", "surface": "H-covered Si(001)-2×1 with rebonded SB steps: a strip of the top layer, three dimers long, that repeats every eight surface spacings. The steps cross its dimer rows, and the lower terrace's first atoms are bonded to their edges. Each dangling bond bears H, except at the reacting site. The site is two neighbouring rebonded atoms at a step's foot (Si and Si), which are bare. What it costs to uncover a site isn't counted. In the equation, * marks a group on the surface.", "molecules": ["germylene"], "series": [{"series": "addition to dangling bonds, as the face changes (reaction: GeH₂(g) → GeH₂*; crystal: Si; cover of the other sites: H)", "what_changes": "the face", "here": "(001)-2×1 with rebonded SB steps, at two neighbouring rebonded atoms at a step's foot (bare Si and bare Si)"}, {"series": "addition to dangling bonds, as the reaction changes (crystal: Si; face: (001)-2×1 with rebonded SB steps; cover of the other sites: H; at two neighbouring rebonded atoms at a step's foot (bare Si and bare Si))", "what_changes": "the reaction", "here": "GeH₂(g) → GeH₂*"}, {"series": "addition to dangling bonds, as the cover of the other sites changes (reaction: GeH₂(g) → GeH₂*; crystal: Si; face: (001)-2×1 with rebonded SB steps; at two neighbouring rebonded atoms at a step's foot (bare Si and bare Si))", "what_changes": "the cover of the other sites", "here": "H"}, {"series": "addition to dangling bonds, as the site changes (reaction: GeH₂(g) → GeH₂*; crystal: Si; face: (001)-2×1 with rebonded SB steps; cover of the other sites: H)", "what_changes": "the site", "here": "at two neighbouring rebonded atoms at a step's foot (bare Si and bare Si)"}], "method": {"slab": "The slab has 7 atomic layers, and was built at the bulk's r²SCAN+rVV10 lattice constants. Its lowest two layers are held, as is the underside's ending of H. The top's reconstruction and cover were chosen, and weren't tested against others. For this record DFT relaxed all but the 128 held atoms of the slab's 294 (Si₂₀₄H₉₀), in a periodic cell of 15.37 by 30.75 Å at 90° (4.73 nm²) that is 25 Å high.", "dft": "Plane-wave PAW DFT in our DFT code, with a cutoff of 510 eV (around which the plane waves fade out), the single k-point (0.25, 0.25), Gaussian smearing of 0.02 eV and a dipole correction. Each gas is one molecule in a box, at the same cutoff. Structures were converged on r²SCAN+rVV10's own forces, to 0.03 eV/Å unless a doubt says otherwise, by our optimiser, in which a learned potential only chooses the next point. Each energy is then a single point with a search for lower electronic states, magnetic ones included. The values in HSE06-D3(BJ), rev-vdW-DF2 and RPBE are such single points on r²SCAN+rVV10's structures, and not those methods' own minima or saddles. RPBE has no dispersion term, so can put a state that dispersion binds, as it does a large adsorbed molecule, far too high.", "search": "Paths were searched with the potential PET-MAD (PET-MAD-S 1.6, learned from r²SCAN without spin), with D3(BJ) added. From 1 choice of reacting atoms it relaxed 95 poses with the bonds half made, tried to climb from 2 of them to saddles, and drove the bonds from 10 other starts, and found 11 paths, repeats included. One of the lowest paths was then tried in DFT. A lower path, or another reaction altogether, may exist. Any barrier between the gas and the path's start wasn't searched for in DFT.", "zero_point_terms": "They are harmonic, from the vibrations of 10 atoms at and around the reacting bonds, with all the others held. Each is for r²SCAN+rVV10's own states, and needn't suit a method whose value is between others."}, "known_errors": ["This sort of step missed our check against measurements. Against the measured activation energy of acetylene's sticking on Si(001), with zero-point terms added and the lowest of our mechanisms, r²SCAN+rVV10 was 0.50 eV too low (311% of its size). On the same structures the error was 0.48 eV (302%) in HSE06-D3(BJ), 0.41 eV (255%) in rev-vdW-DF2, 0.01 eV (6%) in RPBE. An apparent activation energy of sticking is only a rough measure of the saddle's energy from the gas.", "In 94 random steps of this kind, a second search with two to four times the tries found a path more than 0.1 eV lower, or one with no barrier, in 6, where barriers averaged 1.0 eV. Six slower ones hadn't ended, and neither search can find a mechanism that wasn't among its routes.", "On our structures, mostly of non-metals, VASP's single points repeated 133 of r²SCAN+rVV10's barriers to 0.008 eV on average (1% of their mean size), and 159 reaction energies to 0.012 eV (1%). A finer k-mesh moved such values by under 0.01 eV on average (under 1%), and by 0.17 eV at most.", "Energies are electronic ones, extrapolated to no smearing, with no zero-point, thermal or entropy terms and no spin–orbit coupling. They hold for this slab and coverage, and the slab's size wasn't varied for this case."], "doubts": ["Some of these results are doubtful; see the notes after them."], "reacting_bonds": {"site_and_mechanism": "the Ge atom bridges the two sites", "bonds_to_form": ["Ge295–Si23", "Ge295–Si24"]}, "outcome": "No barrier was found along this path. DFT followed it downhill to the reacted state. It starts 0.22 eV below the reactants apart, with the gas's nearest atom 4.3 Å from one of the surface's. The gas can also stay whole, as the adsorbed complex, and the barrier from that is unknown.", "values": [{"quantity": "barrier from the path's start to its end", "definition": "No saddle was found, in r²SCAN+rVV10. The other methods didn't test that.", "eV": {"r²SCAN+rVV10": 0.0}}, {"quantity": "adsorption energy, with a bond of the step's already formed", "definition": "The energy of the adsorbed complex less that of the reactants apart. In that state Si24–Ge295 formed already, so the step has begun. Only places near the reacting sites were searched.", "eV": {"r²SCAN+rVV10": -2.23, "HSE06-D3(BJ)": -2.24, "rev-vdW-DF2": -1.95, "RPBE": -1.63}, "agreement": "The slab's 3 methods with dispersion agree on the sign, and span 0.29 eV, or 13% of r²SCAN+rVV10's value. RPBE, without dispersion, has the same sign as r²SCAN+rVV10.", "zero_point_term_to_add_eV": {"r²SCAN+rVV10": 0.1}}, {"quantity": "reaction energy", "definition": "The energy of the path's end less that of the reactants apart. It's negative where the step releases energy. The product is the minimum in which this path ends, and may not be the lowest.", "eV": {"r²SCAN+rVV10": -3.5, "HSE06-D3(BJ)": -3.54, "rev-vdW-DF2": -3.31, "RPBE": -2.91}, "agreement": "The slab's 3 methods with dispersion agree on the sign, and span 0.23 eV, or 7% of r²SCAN+rVV10's value. RPBE, without dispersion, has the same sign as r²SCAN+rVV10.", "zero_point_term_to_add_eV": {"r²SCAN+rVV10": 0.14}}], "states": {"about": "All of these are r²SCAN+rVV10's, unless a key names another method. An atom's number is its place in the cell, and a bonded neighbour is any atom within about 1.3 times the sum of the covalent radii, which at a saddle can be a mere contact. Energies count from the surface before the step, with any arriving gas far away. Stiff vibrations are the harmonic ones above 1300 cm⁻¹, of the atoms around the reacting bonds alone. Bader's charges are left out where their basins were doubtful, and on a slab with covalent bonds between like atoms, where their signs can mislead. Löwdin's are on another scale, and are too positive by the electrons that their orbitals miss, as their mean shows. Atoms' moments are Hirshfeld's. A slab's gap and edges are those of the whole thin slab at its k-points, surface states and underside included, so they aren't the material's own. Those points omit Γ, so they can overstate even the slab's gap, and serve only to compare states. Where a molecule has no bound empty level, its LUMO is a state of its box. The dipole is the whole cell's, and is positive where its positive end is on top.", "in_order": [{"state": "the surface before the step", "is": "a minimum", "bonded_neighbours_Å": {"Si23": "Si55 2.37, Si54 2.38, Si27 2.50", "Si24": "Si55 2.37, Si56 2.38, Si28 2.50"}, "loewdin_charges_e": {"Si23": 0.04, "Si24": 0.04, "mean of all atoms": 0.04}, "moments_muB": {"cell": 0.0, "Si24": -0.59, "Si23": 0.59}, "gap_eV": {"r²SCAN+rVV10": 1.2, "HSE06-D3(BJ)": 1.56}, "band_edges_from_the_vacuum_eV": {"r²SCAN+rVV10": {"highest_filled": -5.09, "lowest_empty": -3.89}, "HSE06-D3(BJ)": {"highest_filled": -5.27, "lowest_empty": -3.71}}, "dipole_e_Å": 0.45}, {"state": "the arriving gas", "is": "a molecule of GeH₂", "stiff_vibrations_per_cm": [1905, 1916], "bonded_neighbours_Å": {"Ge295": "H296 1.59, H297 1.59"}, "loewdin_charges_e": {"Ge295": 0.25, "mean of all atoms": 0.04}, "homo_lumo_gap_eV": {"r²SCAN+rVV10": 2.47, "HSE06-D3(BJ)": 3.18}}, {"state": "the adsorbed complex", "is": "a minimum off the path, the lowest that was found with the gas whole, which may lie at another site", "energy_eV": -2.23, "lengths_Å": {"Ge295–Si24": 2.35, "Ge295–Si55": 3.87}, "stiff_vibrations_per_cm": [2060, 2094], "bonded_neighbours_Å": {"Si24": "Ge295 2.35, Si55 2.39, Si56 2.40, Si28 2.54", "Si55": "Si91 2.34, Si23 2.38, Si24 2.39, Si87 2.45", "Ge295": "H296 1.53, H297 1.53, Si24 2.35"}, "loewdin_charges_e": {"Si24": 0.07, "Si55": 0.03, "Ge295": 0.13, "mean of all atoms": 0.04}, "moments_muB": {"cell": 2.0, "Ge295": 0.71, "Si23": 0.61}, "gap_eV": {"r²SCAN+rVV10": 1.2, "HSE06-D3(BJ)": 1.55}, "dipole_e_Å": 0.43}, {"state": "the path's start", "is": "no minimum, but the point from which DFT's free relaxation began, as the potential's search placed it", "energy_eV": -0.22, "lengths_Å": {"Ge295–Si23": 4.31, "Ge295–Si24": 4.7}}, {"state": "the path's end", "is": "a minimum", "energy_eV": -3.5, "lengths_Å": {"Ge295–Si23": 2.46, "Ge295–Si24": 2.47}, "stiff_vibrations_per_cm": [2043, 2068], "bonded_neighbours_Å": {"Si23": "Si55 2.38, Si54 2.46, Si27 2.50, Ge295 2.46", "Si24": "Si55 2.38, Si56 2.46, Si28 2.50, Ge295 2.47", "Ge295": "H297 1.54, H296 1.54, Si23 2.46, Si24 2.47"}, "loewdin_charges_e": {"Si23": 0.05, "Si24": 0.05, "Ge295": 0.19, "mean of all atoms": 0.04}, "gap_eV": {"r²SCAN+rVV10": 1.42, "HSE06-D3(BJ)": 1.85}, "dipole_e_Å": 0.49}]}, "structures": {"about": "Positions in Å of the reacting groups and the atoms that hold them, with the vacuum along +z. The slab is periodic in its plane, so two bonded atoms may be printed a cell apart. The minima and saddles are r²SCAN+rVV10's.", "the path's start": "Si23 7.71 10.67 13.71; Si24 11.52 10.65 13.71; Si27 7.75 13.16 13.57; Si28 11.47 13.15 13.57; Si54 5.76 9.87 12.57; Si55 9.62 9.83 12.56; Si56 13.46 9.87 12.56; Ge295 9.15 11.16 17.74; H296 10.17 9.99 18.02; H297 8.17 10.62 18.86", "the path's end": "Si23 7.90 10.64 13.74; Si24 11.32 10.64 13.74; Si27 7.78 13.13 13.55; Si28 11.44 13.13 13.55; Si54 5.82 9.86 12.67; Si55 9.61 9.89 12.27; Si56 13.39 9.86 12.67; Ge295 9.61 9.96 15.39; H296 9.61 8.42 15.46; H297 9.60 10.51 16.82"}, "notes_on_the_results": {"doubts": ["The total spin changes between the reactants apart and the adsorbed complex. The crossing between the spin states wasn't calculated, and may lie higher or slow the step.", "The program warned of the electronic state or energy of the adsorbed complex (uncompensated moments)."]}, "run_times": ["relaxations with the learned potential PET-MAD and D3(BJ) (294 atoms): 71 s on 8 vCPUs (AMD EPYC).", "r²SCAN+rVV10 relaxation in our DFT code, with the learned potential PET-MAD choosing the steps, 7 runs (294 to 297 atoms): 147 to 1,173 s each on 16 vCPUs (AMD EPYC, Intel Xeon).", "a run of our DFT code that needed more memory, 12 runs (294 to 297 atoms): 165 to 518 s each on 16 vCPUs (AMD EPYC, Intel Xeon).", "r²SCAN+rVV10 single point in our DFT code, with a search for lower electronic states, 9 runs (294 to 297 atoms): 246 to 699 s each on 32 vCPUs (AMD EPYC).", "search for the step's paths with the learned potential PET-MAD and D3(BJ) (297 atoms): 1,534 s on 16 vCPUs (AMD EPYC).", "r²SCAN+rVV10 relaxation of a molecule in our DFT code, with the learned potential PET-MAD choosing the steps (3 atoms): 18 s on 8 vCPUs (AMD EPYC).", "r²SCAN+rVV10 single point of a molecule in our DFT code, with a search for lower electronic states (3 atoms): 21 s on 8 vCPUs (AMD EPYC).", "r²SCAN+rVV10 search for saddles and their ends in our DFT code, with the learned potential PET-MAD choosing the steps (297 atoms): 2,690 s on 32 vCPUs (AMD EPYC).", "rev-vdW-DF2 single point of a molecule in our DFT code, with a search for lower electronic states (3 atoms): 18 s on 8 vCPUs (AMD EPYC).", "RPBE single point of a molecule in our DFT code, with a search for lower electronic states (3 atoms): 14 s on 8 vCPUs (AMD EPYC).", "HSE06-D3(BJ) single point of a molecule in our DFT code, with a search for lower electronic states (3 atoms): 18 s on 8 vCPUs (AMD EPYC).", "rev-vdW-DF2 single point in our DFT code, with a search for lower electronic states (294 atoms): 193 s on 32 vCPUs (AMD EPYC).", "RPBE single point in our DFT code, with a search for lower electronic states (294 atoms): 296 s on 16 vCPUs (AMD EPYC).", "HSE06-D3(BJ) single point in our DFT code, with a search for lower electronic states (294 atoms): 47 s on one H200.", "rev-vdW-DF2 single points on 2 structures in our DFT code, with a search for lower electronic states (297 atoms): 613 s on 32 vCPUs (Intel Xeon).", "RPBE single points on 2 structures in our DFT code, with a search for lower electronic states (297 atoms): 1,000 s on 16 vCPUs (AMD EPYC).", "HSE06-D3(BJ) single points on 2 structures in our DFT code, with a search for lower electronic states (297 atoms): 122 s on one H200.", "r²SCAN+rVV10 force constants by finite differences in our DFT code, 3 runs (294 to 297 atoms): 2,775 to 11,404 s each on 16 vCPUs (AMD EPYC).", "r²SCAN+rVV10 force constants by finite differences in our DFT code (3 atoms): 59 s on 8 vCPUs (Intel Xeon)."]}